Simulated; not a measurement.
{"formula": "MoRh4Pt3", "space_group": "I4/mmm", "property": "orbital make-up of the electronic states", "method": {"name": "r²SCAN, with Löwdin's projections of the states", "program": "our DFT code", "known_error": "In our tests on 61 crystals, our DFT code and VASP agreed within 0.05 eV on a centre and 1 point on a share nine times in ten, but another choice of orbitals often changes a share by 10 to 60% of itself, and typically moves a centre by 0.1 eV, or by 0.3 for an early metal's d and 0.7 for a metal's p."}, "notes": ["Our DFT code projects the states on free atoms' orbitals, made orthogonal by Löwdin's method, and our own script averages over energy, so counts and shares are approximate.", "A shell's centre is the mean energy of the middle 80% of its filled states, over all its element's atoms, and its marks are the means around their 10% and 90% points. Its count includes its share of the bonds, so a formally empty shell has one too.", "Energies are from the Fermi level, and states are counted down to −12 eV, or −17 for Mo 4d. A shell may have gaps between its marks, so its centre is a mean and needn't be a level. Weight in a distant band can pull a mark far out, and the centre too.", "Densities of states are of both spins, and are converged to about 5%, except beside narrow peaks and in dips. Those at the Fermi level are averaged over about 0.1 eV, so beside a steep edge they take in its tail.", "The rest of the states lies in shells that aren't named, such as most elements' outer s, or in no orbital, as between the atoms. Most metals' empty p shells aren't projected on, so their neighbours' counts and shares take in part of that weight.", "These states are calculated without spin–orbit coupling, which would split Pt 5d."], "values": {"filled_shells": {"Mo 4d": {"electrons_per_atom": 5.0, "centre_eV": -3.67, "lower_mark_eV": -6.4, "upper_mark_eV": -1.1}, "Rh 4d": {"electrons_per_atom": 8.2, "centre_eV": -3.05, "lower_mark_eV": -5.9, "upper_mark_eV": -0.8}, "Pt 5d": {"electrons_per_atom": 8.8, "centre_eV": -3.96, "lower_mark_eV": -6.2, "upper_mark_eV": -1.2}}, "states_at_the_fermi_level_per_eV_per_atom": 0.89, "mean_states_per_eV_per_atom_in_ranges_from_the_fermi_level": {"−1.5 to 0 eV": 1.03, "−0.3 to 0 eV": 0.72, "0 to 0.3 eV": 1.28, "0 to 1.5 eV": 0.97}, "shares_at_the_fermi_level_percent": {"Rh 4d": 57, "Pt 5d": 28, "Mo 4d": 9, "the rest": 6}, "states_at_the_fermi_level_per_eV_per_atom_of_its_element": {"Mo 4d": 0.63, "Rh 4d": 1.01, "Pt 5d": 0.67}}, "structure": {"cell": {"a": 3.881, "c": 15.386}, "sites": [["Mo", "2a", 0, 0, 0], ["Rh", "8g", 0, 0.5, 0.1197], ["Pt", "2b", 0, 0, 0.5], ["Pt", "4e", 0, 0, 0.2544]], "relaxed_in": "r²SCAN", "starting_structure": "a calculated one from the Alexandria database"}, "ground_state": {"method": "r²SCAN", "program": "our DFT code", "energy_above_hull_meV_per_atom": 28, "magnetic_order": "none"}, "notes_on_the_results": {"notes": ["Within 1.5 eV of the Fermi level the density of states, per eV and atom and averaged over about 0.1 eV, is highest (1.46) at +0.25 eV. It stays above half of that from −0.13 to +1.18 eV. Within 1.5 eV of the Fermi level it is lowest (0.63) at +1.30 eV."]}, "run_times": {"this_property": ["Our DFT code, r²SCAN single point with density of states (8 atoms, 10×10×10 k-mesh, 18×18×18 k-mesh for the density of states): 23 s on 16 vCPUs (AMD EPYC)."]}}